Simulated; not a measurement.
{"formula": "NbN", "space_group": "P6_3/mmc", "property": "Bader charges", "method": {"name": "r²SCAN, with Bader's analysis of the density", "program": "our DFT code", "known_error": "In our tests on over 100 crystals, our DFT code's and VASP's mean charges of an element differed by 0.01 e in the median, and by about 0.3 e at most, in perchlorates, where our DFT code's match a calculation with all the electrons."}, "notes": ["Sites are numbered by element in the order of the structure's list, and are given only where an element's atoms differ by 0.05 e or more.", "A Bader charge is not an oxidation state: in a salt it's usually smaller, and in an alloy it also counts how the atoms share the space.", "Our own script averages the atoms' charges, and gives any maximum of the density on a bond between two like atoms of a non-metal or metalloid to those atoms.", "Electrons between the atoms, as in an electride, count as an atom's unless the density has a maximum there."], "caution": "The crystal's structure or ground state is in some doubt; see the notes after the results.", "values": {"mean_charges_e": {"Nb": 1.77, "N": -1.77}, "charges_of_unlike_sites_e": {"N1": -1.82, "N2": -1.71}, "mean_basin_volumes_Å3": {"Nb": 11.1, "N": 10.6}}, "structure": {"cell": {"a": 3.047, "c": 10.811}, "sites": [["Nb", "4f", "1/3", "2/3", 0.6203], ["N", "2a", 0, 0, 0], ["N", "2c", "1/3", "2/3", 0.25]], "relaxed_in": "r²SCAN", "starting_structure": "a calculated one from the Materials Project"}, "ground_state": {"method": "r²SCAN", "program": "our DFT code", "energy_above_hull_meV_per_atom": 246, "magnetic_order": "none"}, "notes_on_the_results": {"notes": ["The remaining notes are on the crystal's structure and ground state.", "The crystal lies 246 meV per atom above another structure of this formula, one built by analogy with a form of TaN, in space group P-62m.", "Another structure of this formula, one from the Materials Project in space group P-6m2, lies 240 meV per atom below the crystal."]}, "run_times": {"this_property": ["Our DFT code, r²SCAN single point with Bader charges (8 atoms, 1,280 k-points): 11 s on 4 vCPUs (AMD EPYC)."]}}